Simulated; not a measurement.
{"formula": "La6Ir2TeSe3", "space_group": "C2/m", "property": "surface energy and work function", "of": {"face": "(1 0 0)", "terminations": ["La, with TeSe at 0.27 Å beneath it as cut", "Se, with Ir at 0.20 Å beneath it as cut"]}, "method": {"name": "r²SCAN+rVV10 on a slab", "program": "dft", "known_error": "In our r²SCAN tests, work functions were 0.2 eV too low on average and up to 0.7 (37 faces of 16 crystals), and five elements' mean surface energies within 21% of measurement; compounds' are untested."}, "notes": ["The surface stress is rough: in our test on one face of a metal, it went from 0.8 to 1.9 N/m with the mesh and the thickness.", "The cut breaks 5.3 La–Se (3.16 to 3.21 Å), 2.6 La–Ir (2.82 Å) and 2.6 La–Te (3.21 Å) bonds per nm², for the two new faces together.", "The slab's two sides differ, so its energy and stress are their means, and any pair of numbers is in the order of the terminations.", "The slab is bare and stoichiometric. A learned potential (PET-OMat) chose its cut and starting positions, from which r²SCAN+rVV10 relaxed it, with its middle held. A reconstruction may have been missed, and no other thickness was tried.", "The values leave out spin–orbit coupling."], "values": {"mean_surface_energy_J_per_m2": 0.69, "work_function_eV": [2.66, 3.11], "mean_tensile_surface_stress_averaged_over_directions_N_per_m": 1.1, "outer_atoms_move_out_from_slab_middle_A": [{"La": -0.34}, {"Se": -0.05}]}, "structure": {"cell": {"a": 18.914, "b": 4.253, "c": 8.954, "beta": 104.97}, "sites": [["La", "4i", 0.1751, 0, 0.5732], ["La", "4i", 0.1755, 0, 0.1149], ["La", "4i", 0.485, 0, 0.7289], ["Ir", "4i", 0.3311, 0, 0.6643], ["Te", "2a", 0, 0, 0], ["Se", "2c", 0, 0, 0.5], ["Se", "4i", 0.3422, 0, 0.1606]], "relaxed_in": "r²SCAN+rVV10", "starting_structure": "a calculated one from the Alexandria database", "slab": {"atoms": 24, "thickness_A": 18.3, "surface_cell": {"a": 4.25, "b": 8.95, "gamma": 90.0}}}, "ground_state": {"method": "r²SCAN+rVV10", "program": "dft", "energy_above_hull_meV_per_atom": 22, "magnetic_order": "none"}, "run_times": {"this_property": ["The learned potential PET-OMat, first guess at the structure, which DFT may not use (12 atoms): 11 s on 4 vCPUs (AMD EPYC).", "The learned potential PET-OMat, screening and relaxations of candidate slabs, 3 runs (at most 112 atoms): from 40 s (1 face) to 4.9 min (16 faces) on 16 vCPUs (AMD EPYC), summing to 6.4 min.", "r²SCAN+rVV10 relaxation in a fixed cell, 4 runs (cell with vacuum): from 2.1 min (24 atoms, 45 k-points, 5 steps) to 4.4 min (48 atoms, 20 k-points, 5 steps) on 16 vCPUs (Intel Xeon), summing to 12 min.", "r²SCAN+rVV10 single point, 8 runs: from 79 s (24 atoms, 91 k-points, cell with vacuum) to 4.4 min (48 atoms, 42 k-points, cell with vacuum) on 16 vCPUs, summing to 19 min.", "Together these used 10 vCPU-hours.", "These runs were for 4 cuts of its faces together."]}}